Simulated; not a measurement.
{"formula": "Ca12Co7ScO24", "space_group": "C2", "property": "relaxed structure and formation energy", "method": {"name": "r²SCAN+U (U = 2.3 eV on Co)", "program": "dft", "known_error": "On oxides and halides with a U in our tests, it missed measured formation enthalpies by 0.03 eV per atom and volumes by 1% on average. Its competing phases and elements may have used any of our builds. Put on one zero, their energies agreed within 0.13 meV per atom in nine of ten, but about one magnetic run in fifty ended in another state."}, "notes": ["A learned potential took the relaxation's first steps, and DFT finished it. No distortion of lower symmetry was looked for, except any that an order of spins or orbitals brings, so the crystal may be unstable against one.", "The hull is built from a list of measured and predicted phases of these elements, in the same method. Most of those were relaxed by a learned potential and then loosely by DFT, which in a few left the potential's cell as it was.", "The energies of the metals with a U, and of O₂, F₂ and Cl₂, each have a shift that is fitted to measured formation enthalpies.", "A label such as Ca1 counts that element's sites, in the structure's order.", "The formation energy is relative to fcc Ca, Co's fitted energy, hcp Sc (ferromagnetic in r²SCAN, unlike the real metal; the moments lower that metal by about 40 meV per Sc atom) and O₂'s fitted energy.", "Our list of phases has no other structure of this formula, so none was compared.", "The relaxed crystal is itself among the listed phases, one from the Materials Project.", "In our tests on oxides, the gap in r²SCAN with a U missed measured ones by 0.5 eV on average, and was about as often too wide as too narrow.", "r²SCAN+U can choose the wrong magnetic order, or give one to a crystal that really has none."], "caution": "Some of these results are doubtful; see the notes after them.", "values": {"formation_energy_eV_per_atom": -2.511, "energy_above_hull_meV_per_atom": 36, "density_g_per_cm3": 4.43, "volume_Å3_per_atom": 11.26, "magnetic_order": "ferromagnetic", "kind_of_order_is_decided_in_this_method": false, "net_moment_μB_per_formula_unit": 6.0, "dimensions_of_bonding": 3, "is_polar": true, "nearest_neighbours_Å": {"Co–O": 1.89, "Sc–O": 2.1, "Ca–O": 2.28}, "neighbours": {"Ca1, Ca2, Ca3, Ca5 and Ca7": "8 O at 2.28 to 2.58 Å", "Ca4": "8 O at 2.29 to 2.64 Å", "Ca6": "8 O at 2.36 to 2.52 Å", "Co1 and Co2": "6 O (4 at 1.92 to 2.00 and 2 at 2.27 to 2.32 Å) [distorted CoO₆ trigonal prism]", "Co3 and Co4": "6 O at 1.89 to 1.94 Å [CoO₆ octahedron, angles 82 to 97°]", "Sc": "6 O (4 at 2.10 and 2 at 2.13 Å) [ScO₆ trigonal prism]", "O1, O3, O7, O8, O9 and O11": "2 Co at 1.90 to 2.00 Å (84 to 87° apart) and 4 Ca at 2.31 to 2.64 Å", "O2, O6 and O10": "1 Co at 1.92 to 1.94 Å, 1 Sc at 2.10 to 2.13 Å and 4 Ca at 2.33 to 2.63 Å", "O4, O5 and O12": "2 Co (1 at 1.89 to 1.90 and 1 at 2.27 to 2.32 Å) and 4 Ca at 2.28 to 2.54 Å"}, "shortest_distances_of_other_pairs_Å": {"Co–Co": 2.62, "Co–Sc": 2.63, "Ca–Co": 2.94, "Ca–Ca": 3.28, "Ca–Sc": 3.33}, "lowest_mixture_of_other_formulas": [{"formula": "CaCo2O4", "space_group": "Pmmn", "share_of_atoms": 0.477, "formation_energy_eV_per_atom": -1.879, "structure_is_from": "the Materials Project"}, {"formula": "CaO", "space_group": "Fm-3m", "share_of_atoms": 0.273, "formation_energy_eV_per_atom": -3.293, "structure_is_from": "the Materials Project"}, {"formula": "Ca3CoScO6", "space_group": "R-3c", "share_of_atoms": 0.25, "formation_energy_eV_per_atom": -3.005, "structure_is_from": "the Materials Project"}], "energy_above_that_mixture_meV_per_atom": 36}, "structure": {"cell": {"a": 8.717, "b": 9.06, "c": 12.564, "beta": 93.08}, "sites": [["Ca", "2a", 0, 0, 0], ["Ca", "2b", 0, 0.0137, 0.5], ["Ca", "4c", 0.0005, 0.7719, 0.2456], ["Ca", "4c", 0.1783, 0.3206, 0.5685], ["Ca", "4c", 0.1901, 0.3218, 0.0647], ["Ca", "4c", 0.1832, 0.4534, 0.8138], ["Ca", "4c", 0.1871, 0.456, 0.3175], ["Co", "2a", 0, 0.6149, 0], ["Co", "4c", -0.0094, 0.1317, 0.761], ["Co", "4c", 0.2485, 0.6425, 0.1256], ["Co", "4c", 0.2497, 0.1432, 0.3734], ["Sc", "2b", 0, 0.6402, 0.5], ["O", "4c", 0.0576, 0.5453, 0.141], ["O", "4c", 0.0599, 0.54, 0.6496], ["O", "4c", 0.0551, 0.234, 0.8913], ["O", "4c", 0.0653, 0.2445, 0.3977], ["O", "4c", 0.1324, 0.8106, 0.0806], ["O", "4c", 0.1231, 0.8077, 0.5818], ["O", "4c", 0.1271, 0.977, 0.83], ["O", "4c", 0.1189, 0.9855, 0.3231], ["O", "4c", 0.2157, 0.5765, 0.9806], ["O", "4c", 0.2277, 0.5726, 0.4822], ["O", "4c", 0.2223, 0.2072, 0.2288], ["O", "4c", 0.2322, 0.2071, 0.7308]], "relaxed_in": "r²SCAN+U (U = 2.3 eV on Co)", "before_relaxation": {"source": "a calculated one from the Materials Project", "space_group": "C2", "cell": {"a": 8.857, "b": 9.148, "c": 12.679, "beta": 93.11}, "sites": [["Ca", "2a", 0, 0, 0], ["Ca", "2b", 0, 0.0055, 0.5], ["Ca", "4c", 0.0013, 0.768, 0.2426], ["Ca", "4c", 0.1807, 0.3131, 0.5709], ["Ca", "4c", 0.1834, 0.3153, 0.0643], ["Ca", "4c", 0.1828, 0.4455, 0.8186], ["Ca", "4c", 0.1881, 0.4501, 0.3115], ["Co", "2a", 0, 0.6274, 0], ["Co", "4c", 0.0023, 0.1354, 0.7531], ["Co", "4c", 0.2475, 0.6333, 0.1235], ["Co", "4c", 0.2495, 0.132, 0.3744], ["Sc", "2b", 0, 0.6317, 0.5], ["O", "4c", 0.0571, 0.5349, 0.1407], ["O", "4c", 0.06, 0.5307, 0.6462], ["O", "4c", 0.0639, 0.2348, 0.8961], ["O", "4c", 0.066, 0.2327, 0.3978], ["O", "4c", 0.1236, 0.7977, 0.0791], ["O", "4c", 0.1277, 0.7977, 0.5808], ["O", "4c", 0.131, 0.966, 0.8307], ["O", "4c", 0.1322, 0.9694, 0.3373], ["O", "4c", 0.2261, 0.5694, 0.9784], ["O", "4c", 0.227, 0.5675, 0.481], ["O", "4c", 0.2323, 0.1964, 0.2351], ["O", "4c", 0.2355, 0.1987, 0.7305]]}}, "notes_on_the_results": {"notes": ["The lowest orders that were compared lie within 1 meV per magnetic atom of each other, so in this method the crystal would order only below about 10 K, if at all, unless other pairs of spins couple more strongly.", "Through its 8 O, each Ca shares faces with 4 Ca and 2 Co, edges with 4 Ca, 1 to 3 Co and 0 to 2 Sc, and corners with 4 Ca, 2 to 4 Co and 0 to 2 Sc. Through their 6 O, Co1 and Co2 each share faces with 2 Co, edges with 9 Ca, and corners with 6 Ca. Through its 6 O, Co3 shares faces with 6 Ca and 2 Co, and corners with 6 Ca. Through its 6 O, Co4 shares faces with 6 Ca, 1 Co and 1 Sc, and corners with 6 Ca. Through its 6 O, Sc shares faces with 2 Co, edges with 9 Ca, and corners with 6 Ca.", "The magnetic order is undecided, since the lowest states are too close to rank with confidence.", "Occupations of the d shells' natural orbitals, out of 1 for each spin, with U = 2.3 eV on Co: Co1, majority 1.00 × 3, 0.99, 0.62 and minority 0.99 × 2, 0.31, 0.17, 0.12; Co2, majority 1.00 × 3, 0.99, 0.65 and minority 1.00, 0.98, 0.28, 0.18, 0.10; Co3, majority 0.99 × 3, 0.36, 0.34 and minority 0.99, 0.98, 0.97, 0.36, 0.34; Co4, majority 0.99 × 3, 0.36, 0.34 and minority 0.99 × 2, 0.97, 0.36, 0.34.", "The electrons with a U may settle in several states, and this is the lowest that a search found in this cell.", "Whether the band gap is direct is left open, since the calculated cell is nearly 2 copies of a smaller one, whose bands it folds together."]}, "run_times": {"relaxation_and_ground_state": ["The learned potential PET-OMat, first guess at the structure, which DFT may not use (44 atoms): 11 s on 4 vCPUs (Intel Xeon).", "r²SCAN+U single point, 9 runs (44 atoms, spin-polarised): from 30 s (12 k-points, light settings) to 7.5 min (96 k-points) on 4 vCPUs, summing to 31 min.", "r²SCAN+U single point, 4 runs (44 atoms, spin-polarised): from 52 s (18 k-points) to 5.7 min (100 k-points) on 16 vCPUs (AMD EPYC), summing to 13 min.", "r²SCAN+U single point, 2 runs (44 atoms, spin-polarised): 9 s (96 k-points) and 9 s (100 k-points) on one H100 GPU.", "r²SCAN+U search for the lowest filling of the orbitals, 3 runs (44 atoms, 9 k-points, spin-polarised, light settings): 4.4 to 29 min each on 16 vCPUs, summing to 57 min.", "r²SCAN+U single point, with its SCF unconverged, 2 runs (44 atoms, 18 k-points, spin-polarised): 11 to 12 min each on 4 vCPUs.", "r²SCAN+U single point, 3 runs (44 atoms, spin-polarised): from 6.8 min (50 k-points, light settings) to 16 min (18 k-points) on 16 vCPUs, summing to 31 min.", "r²SCAN+U relaxation, 2 runs (44 atoms, spin-polarised): 20 s (100 k-points, 7 steps) and 24 s (96 k-points, 9 steps) on one H100 GPU.", "r²SCAN+U relaxation, 4 runs (spin-polarised): from 7.2 min (44 atoms, 100 k-points, 6 steps) to 21 min (88 atoms, 50 k-points, 6 steps) on 16 vCPUs, summing to 46 min.", "r²SCAN+U single point, 24 runs: from 36 s (44 atoms, 48 k-points, light settings) to 17 min (44 atoms, 50 k-points, spin-polarised, light settings) on 16 vCPUs, summing to 1.7 h.", "r²SCAN+U relaxation, 3 runs (44 atoms, spin-polarised): from 6.8 min (72 k-points, 2 steps) to 30 min (45 k-points, 21 steps) on 16 vCPUs (Intel Xeon), summing to 52 min.", "r²SCAN+U relaxation (44 atoms, 40 k-points, spin-polarised, 8 steps): 77 min on 16 vCPUs (Intel Xeon).", "r²SCAN+U single point with band energies, 2 runs (44 atoms, 100 k-points, spin-polarised): 3.4 min (bands at 89 k-points) and 3.8 min (bands at 50 k-points) on 16 vCPUs.", "Together these used 107 vCPU-hours and 61 s of an H100."]}}